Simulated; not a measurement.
{"formula": "Tl3CeTe3", "space_group": "P2_1/m", "property": "orbital make-up of the electronic states", "method": {"name": "r²SCAN+rVV10, with Löwdin's projections of the states", "program": "our DFT code", "known_error": "In our tests on 61 crystals, our DFT code and VASP agreed within 0.05 eV on a centre and 1 point on a share nine times in ten, but another choice of orbitals often changes a share by 10 to 60% of itself, and typically moves a centre by 0.1 eV, or by 0.3 for an early metal's d and 0.7 for a metal's p."}, "notes": ["Our DFT code projects the states on free atoms' orbitals, made orthogonal by Löwdin's method, and our own script averages over energy, so counts and shares are approximate.", "A shell's centre is the mean energy of the middle 80% of its filled states, over all its element's atoms, and its marks are the means around their 10% and 90% points. Its count includes its share of the bonds, so a formally empty shell has one too.", "The shares of the highest filled and the lowest empty state are means over any states that are degenerate with them. Those within 0.3 eV can differ, since a flatter band nearby can outweigh that state.", "The rest of the states lies in shells that aren't named, such as most elements' outer s, or in no orbital, as between the atoms. Most metals' empty p shells aren't projected on, so their neighbours' counts and shares take in part of that weight.", "The d shell of Ce is wide enough to take in part of the neighbours' states, so its weight in the filled states can be too high.", "These states are calculated without spin–orbit coupling, which would split Ce 4f, Te 5p and Tl 6p.", "The remaining notes are on the crystal's structure and ground state.", "r²SCAN leaves the 4f electron of trivalent Ce at the Fermi level, which can make an insulator a metal. A partly filled 4f shell has several states in r²SCAN, and a calculation can end in one that is up to 0.1 eV per atom above the lowest.", "Beside the open 4f shell of trivalent Ce, Eu or Yb, the gap in r²SCAN+rVV10 usually opens at the 4f levels, and was 4 to 8 times too narrow in our tests on five oxides.", "With spin–orbit coupling a gap in r²SCAN+rVV10 is usually too narrow, so it needn't be nearer the real one than the gap without.", "r²SCAN+rVV10 can choose the wrong magnetic order, or give one to a crystal that really has none."], "caution": "The crystal's structure or ground state is in some doubt; see the notes after the results.", "structure": {"cell": {"a": 9.305, "b": 4.605, "c": 12.646, "beta": 101.59}, "sites": [["Tl", "2e", -0.0482, 0.25, 0.1029], ["Tl", "2e", 0.6638, 0.25, 0.6617], ["Tl", "2e", 0.4759, 0.25, 0.1461], ["Ce", "2e", 0.1688, 0.25, 0.6236], ["Te", "2e", 0.0671, 0.25, 0.361], ["Te", "2e", 0.2837, 0.25, 0.8774], ["Te", "2e", 0.6131, 0.25, 0.4077]], "relaxed_in": "r²SCAN+rVV10", "starting_structure": "a calculated one from the Alexandria database"}, "values": {"filled_shells": {"Tl 6s": {"electrons_per_atom": 1.8, "centre_eV": -5.38, "lower_mark_eV": -6.9, "upper_mark_eV": -1.6}, "Tl 6p": {"electrons_per_atom": 1.1, "centre_eV": null, "lower_mark_eV": null, "upper_mark_eV": -1.4}, "Ce 5d": {"electrons_per_atom": 1.8, "centre_eV": null, "lower_mark_eV": null, "upper_mark_eV": -1.3}, "Ce 4f": {"electrons_per_atom": 1.2, "centre_eV": -0.15, "lower_mark_eV": -1.4, "upper_mark_eV": 0.0}, "Te 5s": {"electrons_per_atom": 1.7, "centre_eV": -10.79, "lower_mark_eV": -11.8, "upper_mark_eV": -9.1}, "Te 5p": {"electrons_per_atom": 4.4, "centre_eV": -2.16, "lower_mark_eV": -4.4, "upper_mark_eV": -1.1}}, "shares_within_0.3_eV_of_the_valence_band_top_percent": {"Ce 4f": 99}, "shares_within_0.3_eV_of_the_conduction_band_bottom_percent": {"Ce 4f": 63, "Tl 6p": 24, "Ce 5d": 4, "Te 5p": 3, "Te 5s": 2, "Tl 6s": 2, "the rest": 2}, "shares_of_the_highest_filled_state_percent": {"Ce 4f": 99}, "shares_of_the_lowest_empty_state_percent": {"Tl 6p": 67, "Te 5p": 8, "Ce 4f": 7, "Te 5s": 7, "Tl 6s": 5, "Ce 5d": 3, "the rest": 3}}, "ground_state": {"method": "r²SCAN+rVV10", "program": "our DFT code", "energy_above_hull_meV_per_atom": 48, "magnetic_order": "antiferromagnetic", "kind_of_order_is_decided_in_this_method": false}, "notes_on_the_results": {"notes": ["Part of Tl 6p lies far down, among the s bands, which pull its lower mark down to −10.7 eV, and can pull its centre too, which comes out at −3.60 eV, so neither is given as a value.", "Part of Ce 5d lies far down, among the s bands, which pull its lower mark down to −9.5 eV, and can pull its centre too, which comes out at −2.88 eV, so neither is given as a value.", "Energies are from the valence-band top, and states are counted down to −12 eV, or −17 for Tl 6s, Tl 6p, Ce 5d, Te 5s and Te 5p. A shell may have gaps between its marks, so its centre is a mean and needn't be a level. Weight in a distant band can pull a mark far out, and the centre too.", "The remaining notes are on the crystal's structure and ground state.", "The crystal's relaxation moved far from the starting structure.", "The magnetic order is undecided, since the states that were compared may fill their orbitals differently.", "The ground state's band edges weren't searched for again with spin–orbit coupling, so its gap with that may be too wide."]}, "run_times": {"this_property": ["Our DFT code, r²SCAN+rVV10 single point with density of states, with its SCF unconverged (28 atoms, 48 k-points, 180-point k-mesh for the density of states, spin-polarised): 13 min on 16 vCPUs (Intel Xeon).", "Our DFT code, r²SCAN+rVV10 single point with density of states (28 atoms, 48 k-points, 180-point k-mesh for the density of states, spin-polarised): 7.9 min on 32 vCPUs (AMD EPYC).", "Together these used 7.8 vCPU-hours."]}}